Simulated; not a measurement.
{"material": "amorphous SiO₂/largely crystalline HfO₂ with an oxide layer of 75% Zr and 25% Ge", "family": "dipole layers between amorphous silica and largely crystalline hafnia", "design": {"dopant": "Zr", "codopant": "Ge", "share": 25}, "added_cations_1e14_per_cm2": {"Ge": 1.81, "Zr": 5.44}, "method": "Learned potentials made this structure. NEP89 quenched the two films, and PET-MAD relaxed them, and then, with every mass set to 25 u, melted the middle of the stack at 5000 K, held it at 3200 K for 4.5 ps, cooled it to 1400 K in 9 ps and then to 100 K, and relaxed it. r²SCAN at 500 eV (PAW, Γ point, dipole correction) then relaxed it for up to 12 steps, towards 0.12 eV/Å. Atoms tagged 0 stayed where the potentials put them, and those tagged 2 moved as one body. The undoped stacks' and crystalline oxides' values were calculated beforehand in the DFT code, with the same PAW files. A threshold shift is the vacuum step of a blank, which is the same stack with a layer of HfO₂, less this stack's.", "check_against_measurements": "This method missed its check: for six elements, differences between mean shifts were 0.32 V off, where 0.25 was allowed and predicting no change gives 0.44. That supports a large change's direction, and not its size. The other quantities are unchecked. No measured shift was compared for Ge. No measured shift was compared for Zr.", "limits": "There is no silicon channel, gate metal or fixed charge, and the layer was put at the interface by hand. The potentials have no explicit long-range electrostatics. PET-MAD's energies favour large dipoles more than r²SCAN's do, so it probably exaggerates differences between layers. The slab's free faces can set its gap. The melt's height is fixed by an assumed volume for each oxide, which the added thickness mostly repeats.", "note": "This is one small glass. Its step scatters from glass to glass by 0.6 to 1.2 V, depending on the layer, so only the mean of many is a prediction. A state's shares are as the DFT code divides it among the atoms, and another division would give other shares.", "zero_of_the_shifts": "The blank only adds HfO₂ to HfO₂, which should shift nothing, yet its vacuum step lies 0.26 ± 0.05 V from that of the stack with no layer, for an unknown cause. So the zero of these shifts is unsure by about that much, and those from the blank were mostly more negative than the measured ones. This layer's mean shift is negative from the blank and positive from the stack with no layer, so the calculation doesn't show which way it moves a threshold.", "threshold_shift_of_all_cells_V": {"mean": -0.097, "standard_error": 0.07, "cells": 127, "mean_from_the_stack_with_no_layer": 0.168}, "r2SCAN": {"vacuum_step_hafnia_less_silica_eV": -2.167, "slab_gap_eV": 4.069, "highest_filled_state_shares": {"O": 0.95, "Si": 0.01, "Hf": 0.01, "Zr": 0.02, "Ge": 0.0}, "lowest_empty_state_shares": {"O": 0.39, "Si": 0.0, "Hf": 0.59, "Zr": 0.01, "Ge": 0.0}, "threshold_shift_V": 1.433, "largest_force_left_eV_per_angstrom": 0.149, "dopants": {"Ge": {"effective_coordination_number": 3.98, "oxygen_bond_angstrom": 1.754, "share_of_its_oxygens_on_Si": 0.29, "share_of_its_oxygens_on_Hf": 0.29}, "Zr": {"effective_coordination_number": 4.71, "oxygen_bond_angstrom": 2.046, "share_of_its_oxygens_on_Si": 0.48, "share_of_its_oxygens_on_Hf": 0.41}}, "Si_O_Si_bridges": 40, "oxygens_on_one_Si": 16, "O_O_bonds": 0}, "structure_from_the_learned_potentials": {"cell_angstrom": [10.5, 10.5, 29.0], "elements": "O O Si O O O O O O O Si O O O Si Si O O Si Si O O Si Si O O Si O Si Si O Si Si Si Si Si O Si Si O Si O Si O O O O O Si O O O O O O Si O O O O O O O Si O O Si O O O O O O Hf Hf Hf O O O Hf O O O O O Hf O O O Hf Hf Hf O O O Hf O O O O O Hf O O O O O O O Hf O O O O Hf O Hf O O Hf Hf O O O Hf O O O O O Hf O Hf Hf Hf Hf O Hf O O O Hf O Hf O Zr Zr O O O Zr O O O O Zr O O O O O O O Zr O Ge Zr Ge", "tags": "101000101101001011110110100000111000111111111010111100001000001000010111221122212111221111121222212112122121221211111212211122222221111211122221111111111111111111111111", "positions_angstrom": [[8.414, 8.655, 10.06], [10.096, 2.97, 6.112], [1.033, 9.974, 11.351], [10.276, 7.886, 8.236], [8.275, 9.634, 7.592], [0.673, 5.413, 7.354], [7.536, 5.024, 11.297], [6.567, 9.819, 5.447], [1.138, 6.256, 9.779], [0.734, 2.626, 14.019], [7.968, 6.648, 6.461], [8.983, 2.102, 12.802], [10.433, 0.871, 7.657], [6.603, 4.826, 8.453], [7.501, 1.866, 16.201], [10.237, 1.318, 6.102], [3.428, 6.98, 13.847], [1.32, 5.247, 15.067], [8.094, 1.414, 11.627], [2.202, 5.606, 10.813], [8.426, 7.992, 5.606], [3.968, 2.046, 11.204], [5.073, 2.043, 12.394], [3.906, 7.888, 8.011], [3.493, 6.53, 11.0], [9.047, 0.356, 5.478], [1.273, 0.52, 8.488], [5.052, 3.951, 6.632], [8.095, 9.594, 5.979], [8.754, 8.41, 8.544], [5.236, 4.168, 10.507], [4.679, 7.584, 10.716], [4.002, 3.223, 10.084], [2.573, 0.771, 5.948], [4.541, 2.48, 7.083], [5.128, 10.182, 6.112], [2.385, 9.398, 11.952], [0.09, 2.308, 12.556], [8.713, 8.909, 11.623], [0.695, 7.672, 14.349], [6.432, 5.175, 10.091], [5.018, 8.511, 11.955], [4.773, 7.022, 14.808], [2.687, 4.173, 10.188], [1.494, 5.577, 12.286], [2.347, 10.496, 7.384], [6.56, 1.92, 11.748], [4.578, 6.407, 7.862], [10.21, 2.692, 9.764], [0.132, 3.329, 11.24], [5.974, 6.723, 10.273], [8.898, 1.743, 10.21], [7.896, 7.128, 8.03], [5.435, 1.147, 6.794], [3.135, 2.264, 6.286], [9.962, 4.317, 7.075], [8.02, 10.328, 11.937], [4.354, 2.448, 8.689], [2.32, 7.533, 7.773], [6.473, 6.124, 6.104], [8.878, 5.3, 6.351], [1.109, 0.936, 5.267], [4.178, 8.496, 9.467], [0.96, 6.769, 8.248], [9.624, 3.639, 8.521], [4.681, 8.892, 6.998], [5.628, 5.337, 7.255], [1.156, 1.978, 9.308], [3.78, 10.468, 5.188], [10.316, 9.001, 11.776], [0.754, 0.932, 11.996], [1.156, 9.969, 9.707], [5.918, 5.608, 21.801], [7.173, 2.106, 23.382], [8.819, 3.784, 18.405], [6.059, 2.15, 19.743], [8.641, 5.61, 21.988], [5.918, 2.107, 21.8], [5.881, 0.357, 23.757], [3.621, 7.231, 18.3], [5.879, 7.363, 23.757], [2.118, 1.993, 17.814], [2.17, 7.396, 19.912], [10.227, 4.324, 16.944], [0.626, 3.859, 23.749], [9.757, 7.358, 22.275], [9.903, 9.218, 18.18], [7.287, 7.454, 19.68], [7.305, 3.77, 19.823], [3.577, 0.445, 18.204], [8.77, 0.363, 18.694], [7.175, 9.105, 23.382], [4.74, 0.352, 20.07], [3.393, 2.109, 21.996], [5.921, 9.103, 21.799], [9.755, 3.858, 22.274], [0.627, 0.358, 23.75], [7.236, 7.735, 16.403], [8.643, 9.107, 21.988], [4.782, 3.829, 20.188], [4.806, 7.382, 20.091], [4.505, 7.361, 22.287], [10.025, 4.051, 19.982], [8.322, 7.356, 23.805], [3.067, 3.858, 23.809], [2.282, 5.653, 18.099], [5.879, 3.861, 23.757], [4.295, 7.112, 16.349], [8.32, 3.858, 23.801], [1.918, 9.107, 23.382], [2.062, 3.765, 19.789], [0.625, 7.358, 23.75], [2.066, 0.232, 19.681], [7.323, 0.472, 20.088], [6.292, 5.612, 19.682], [10.15, 7.084, 16.748], [1.035, 1.999, 19.634], [0.669, 5.602, 21.793], [6.366, 2.891, 15.776], [1.919, 5.606, 23.381], [7.174, 5.608, 23.382], [7.959, 5.571, 18.171], [10.043, 1.988, 18.243], [2.603, 9.483, 14.908], [9.756, 0.359, 22.276], [3.39, 9.111, 21.996], [3.066, 0.359, 23.812], [3.391, 5.61, 21.995], [0.666, 2.106, 21.794], [8.322, 0.357, 23.804], [4.507, 0.359, 22.288], [10.088, 0.328, 20.205], [8.462, 7.586, 17.911], [0.903, 8.975, 19.6], [6.104, 9.148, 19.752], [4.507, 3.861, 22.285], [4.878, 5.495, 18.294], [3.498, 3.907, 18.261], [5.916, 6.063, 14.192], [0.668, 9.104, 21.794], [8.639, 2.108, 21.988], [1.92, 2.108, 23.381], [3.065, 7.358, 23.81], [1.037, 5.672, 19.732], [7.358, 9.482, 18.125], [3.827, 9.457, 13.282], [1.08, 8.968, 15.92], [0.362, 0.332, 15.967], [4.422, 0.487, 16.314], [3.472, 3.597, 16.25], [4.558, 2.35, 15.254], [4.793, 9.115, 18.134], [2.146, 8.857, 17.767], [7.221, 0.338, 15.824], [10.126, 7.218, 19.958], [0.418, 2.274, 15.986], [5.308, 8.589, 14.581], [8.952, 2.369, 15.782], [4.698, 2.165, 18.27], [4.669, 0.8, 13.417], [7.538, 2.006, 17.914], [8.977, 5.472, 14.5], [8.147, 7.718, 12.552], [7.608, 5.944, 13.132], [4.859, 3.236, 13.452], [1.754, 6.397, 13.799], [6.007, 9.323, 16.346], [10.23, 5.654, 15.716]]}, "structure_after_r2SCAN": {"cell_angstrom": [10.5, 10.5, 29.0], "elements": "O O Si O O O O O O O Si O O O Si Si O O Si Si O O Si Si O O Si O Si Si O Si Si Si Si Si O Si Si O Si O Si O O O O O Si O O O O O O Si O O O O O O O Si O O Si O O O O O O Hf Hf Hf O O O Hf O O O O O Hf O O O Hf Hf Hf O O O Hf O O O O O Hf O O O O O O O Hf O O O O Hf O Hf O O Hf Hf O O O Hf O O O O O Hf O Hf Hf Hf Hf O Hf O O O Hf O Hf O Zr Zr O O O Zr O O O O Zr O O O O O O O Zr O Ge Zr Ge", "tags": "101000101101001011110110100000111000111111111010111100001000001000010111221122212111221111121222212112122121221211111212211122222221111211122221111111111111111111111111", "positions_angstrom": [[8.443, 8.67, 10.068], [10.096, 2.97, 6.112], [1.138, 9.938, 11.324], [10.276, 7.886, 8.236], [8.275, 9.634, 7.592], [0.673, 5.413, 7.354], [7.705, 4.968, 11.196], [6.567, 9.819, 5.447], [1.165, 6.252, 9.764], [0.947, 2.575, 13.911], [7.968, 6.648, 6.461], [9.069, 2.122, 12.774], [10.433, 0.871, 7.657], [6.603, 4.826, 8.453], [7.959, 1.784, 15.914], [10.237, 1.318, 6.102], [3.706, 7.032, 13.57], [1.835, 5.229, 14.861], [8.244, 1.341, 11.591], [2.296, 5.612, 10.711], [8.426, 7.992, 5.606], [4.033, 2.044, 11.181], [5.248, 1.983, 12.245], [3.906, 7.888, 8.011], [3.576, 6.549, 10.901], [9.047, 0.356, 5.478], [1.273, 0.52, 8.488], [5.052, 3.951, 6.632], [8.095, 9.594, 5.979], [8.754, 8.41, 8.544], [5.322, 4.141, 10.537], [4.793, 7.587, 10.654], [4.072, 3.23, 10.07], [2.573, 0.771, 5.948], [4.541, 2.48, 7.083], [5.128, 10.182, 6.112], [2.519, 9.446, 11.95], [0.189, 2.289, 12.5], [8.862, 8.851, 11.612], [1.05, 7.736, 14.126], [6.51, 5.148, 10.081], [5.173, 8.552, 11.853], [5.046, 6.866, 14.538], [2.767, 4.183, 10.103], [1.618, 5.542, 12.183], [2.347, 10.496, 7.384], [6.693, 1.79, 11.548], [4.578, 6.407, 7.862], [10.27, 2.686, 9.727], [0.209, 3.323, 11.201], [6.079, 6.696, 10.27], [9.034, 1.66, 10.182], [7.896, 7.128, 8.03], [5.435, 1.147, 6.794], [3.135, 2.264, 6.286], [9.962, 4.317, 7.075], [8.237, 10.28, 12.023], [4.354, 2.448, 8.689], [2.32, 7.533, 7.773], [6.473, 6.124, 6.104], [8.878, 5.3, 6.351], [1.109, 0.936, 5.267], [4.254, 8.513, 9.44], [0.96, 6.769, 8.248], [9.624, 3.639, 8.521], [4.681, 8.892, 6.998], [5.628, 5.337, 7.255], [1.213, 1.989, 9.269], [3.78, 10.468, 5.188], [10.47, 8.89, 11.699], [0.769, 0.88, 11.945], [1.226, 9.958, 9.691], [6.453, 5.315, 21.402], [7.708, 1.813, 22.983], [9.27, 3.496, 17.987], [6.517, 1.848, 19.332], [9.176, 5.317, 21.589], [6.454, 1.813, 21.401], [6.416, 0.064, 23.358], [4.09, 6.989, 17.964], [6.414, 7.07, 23.358], [2.416, 1.315, 17.323], [2.636, 7.094, 19.558], [10.938, 4.171, 16.871], [1.161, 3.565, 23.35], [10.292, 7.065, 21.876], [10.44, 8.961, 17.781], [7.799, 7.186, 19.269], [7.786, 3.488, 19.418], [4.035, 0.033, 17.798], [9.27, 0.094, 18.318], [7.71, 8.812, 22.983], [5.269, 0.022, 19.65], [3.928, 1.816, 21.598], [6.456, 8.81, 21.4], [10.29, 3.565, 21.875], [1.162, 0.064, 23.351], [7.825, 7.554, 15.907], [9.178, 8.814, 21.59], [5.305, 3.58, 19.798], [5.317, 7.122, 19.721], [5.04, 7.068, 21.888], [10.481, 3.793, 19.63], [8.857, 7.063, 23.406], [3.602, 3.565, 23.41], [2.803, 5.395, 17.795], [6.414, 3.567, 23.358], [4.487, 6.696, 16.012], [8.855, 3.565, 23.402], [2.453, 8.814, 22.983], [2.543, 3.398, 19.313], [1.16, 7.065, 23.351], [2.641, -0.069, 19.454], [7.842, 0.161, 19.724], [6.83, 5.335, 19.295], [10.684, 6.836, 16.514], [1.568, 1.624, 19.27], [1.204, 5.309, 21.394], [6.76, 2.764, 15.564], [2.454, 5.313, 22.982], [7.709, 5.315, 22.983], [8.442, 5.309, 17.745], [10.498, 1.738, 17.97], [2.877, 9.622, 14.934], [10.291, 0.066, 21.877], [3.926, 8.818, 21.598], [3.602, 0.066, 23.413], [3.926, 5.317, 21.596], [1.201, 1.813, 21.396], [8.857, 0.064, 23.405], [5.042, 0.066, 21.889], [10.609, 0.011, 19.813], [8.937, 7.318, 17.494], [1.425, 8.685, 19.267], [6.611, 8.865, 19.347], [5.042, 3.568, 21.886], [5.424, 5.261, 17.907], [4.04, 3.735, 17.95], [6.186, 5.92, 13.911], [1.203, 8.81, 21.396], [9.174, 1.814, 21.589], [2.455, 1.815, 22.982], [3.6, 7.065, 23.411], [1.428, 5.352, 19.288], [7.876, 9.227, 17.715], [3.996, 9.402, 13.231], [1.298, 8.883, 15.761], [0.359, 0.164, 15.672], [5.122, 0.259, 16.022], [3.666, 3.233, 16.031], [4.958, 2.152, 15.059], [5.345, 8.781, 17.677], [2.655, 8.676, 17.498], [7.865, 0.282, 15.373], [10.606, 6.952, 19.597], [0.92, 2.009, 15.854], [5.573, 8.432, 14.452], [9.355, 2.574, 15.854], [5.024, 1.88, 17.967], [4.887, 0.737, 13.288], [7.912, 1.673, 17.623], [9.438, 5.261, 14.354], [8.346, 7.631, 12.537], [7.965, 5.795, 13.04], [5.175, 3.158, 13.336], [2.049, 6.418, 13.602], [6.674, 9.244, 15.924], [10.731, 5.362, 15.535]]}, "run_times": ["melt and quench of 2 cells with the learned potential PET-MAD, 64 runs (168 atoms): 2,061 to 4,903 s each on 4 vCPUs (AMD EPYC, Intel Xeon).", "r²SCAN relaxation, 128 runs (168 atoms): 101 to 600 s each on 16 vCPUs (AMD EPYC, Intel Xeon).", "HSE06 single point, 4 runs (168 atoms): 434 to 776 s each on 16 vCPUs (AMD EPYC, Intel Xeon)."]}